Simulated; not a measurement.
{"formula": "Sr2VMoO6", "space_group": "I4/mmm", "property": "altermagnetism and spin splitting", "method": {"name": "r²SCAN+U (U = 1 eV on V and 2.7 eV on Mo)", "program": "our DFT code", "known_error": "Its classing of a given order agreed with a second analysis for all 137 antiferromagnets in our tests, so it is as sure as the calculated order and structure."}, "notes": ["These values belong to the calculated collinear order, which may well not be the real one, and another order would have others.", "The remaining notes are on the crystal's structure and ground state.", "In r²SCAN+U, our DFT code puts Mo₂O₃, of which our lists have no measured sample, 0.2 eV per Mo below a mixture of Mo and MoO₂, with the metal at its fitted energy. VASP, whose U acts on other orbitals, puts it 0.1 eV above. So the energy of a reaction in which trivalent Mo changes its valence is unsure by a few tenths of an eV per Mo, which can bear on the energy above the hull.", "The gap in r²SCAN+U may be too narrow, but a U on Mo or W can also open a gap in a crystal that is really a metal.", "r²SCAN+U can choose the wrong magnetic order, or give one to a crystal that really has none."], "caution": "The crystal's structure or ground state is in some doubt; see the notes after the results.", "structure": {"cell": {"a": 7.856, "c": 7.924}, "sites": [["Sr", "8f", 0.25, 0.25, 0.25], ["V", "4c", 0, 0.5, 0], ["Mo", "2a", 0, 0, 0], ["Mo", "2b", 0, 0, 0.5], ["O", "4d", 0, 0.5, 0.25], ["O", "4e", 0, 0, 0.2436], ["O", "8i", 0.2443, 0, 0], ["O", "8j", 0.2479, 0.5, 0]], "relaxed_in": "r²SCAN+U (U = 1 eV on V and 2.7 eV on Mo)", "starting_structure": "a calculated one from the Materials Project"}, "values": {"is_altermagnet": false, "largest_spin_moment_within_a_sphere_μB": 1.28}, "ground_state": {"method": "r²SCAN+U", "program": "our DFT code", "energy_above_hull_meV_per_atom": 23, "magnetic_order": "antiferromagnetic"}, "notes_on_the_results": {"notes": ["In the calculated order, spins are parallel out to 3.93 Å, and opposed in all of the V–V pairs at 3.96 Å and in none at 5.55 Å. That leaves out the Mo atoms with smaller moments. The real crystal's pattern can be another.", "It isn't an altermagnet, since a translation takes one spin's atoms to the other's, which makes the two spins' bands the same at every k-point. None of the orders that were searched is one.", "The remaining notes are on the crystal's structure and ground state.", "Another structure of this formula, one built by analogy with a form of Sr₂MnMoO₆, in space group I4/m, lies 15 meV per atom below the crystal.", "The lowest calculated mixture of competing phases rests on the fitted energy of Mo, with which that metal's compounds are usually off by 0.1 eV for each of its atoms, and seldom by over 0.3. Alloys and other metal-rich compounds of Mo are left out in r²SCAN+U, and one of them might lower the mixture."]}}